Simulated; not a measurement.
{"material": "amorphous SiO₂/largely crystalline HfO₂ with an oxide layer of 75% V and 25% Ta", "family": "dipole layers between amorphous silica and largely crystalline hafnia", "design": {"dopant": "Ta", "codopant": "V", "share": 75}, "added_cations_1e14_per_cm2": {"Ta": 1.81, "V": 5.44}, "method": "Learned potentials made this structure. NEP89 quenched the two films, and PET-MAD relaxed them, and then, with every mass set to 25 u, melted the middle of the stack at 5000 K, held it at 3200 K for 4.5 ps, cooled it to 1400 K in 9 ps and then to 100 K, and relaxed it. r²SCAN at 500 eV (PAW, Γ point, dipole correction) then relaxed it for up to 12 steps, towards 0.12 eV/Å. Atoms tagged 0 stayed where the potentials put them, and those tagged 2 moved as one body. The undoped stacks' and crystalline oxides' values were calculated beforehand in the DFT code, with the same PAW files. A threshold shift is the vacuum step of a blank, which is the same stack with a layer of HfO₂, less this stack's.", "check_against_measurements": "This method missed its check: for six elements, differences between mean shifts were 0.32 V off, where 0.25 was allowed and predicting no change gives 0.44. That supports a large change's direction, and not its size. The other quantities are unchecked. No measured shift was compared for V.", "limits": "There is no silicon channel, gate metal or fixed charge, and the layer was put at the interface by hand. The potentials have no explicit long-range electrostatics. PET-MAD's energies favour large dipoles more than r²SCAN's do, so it probably exaggerates differences between layers. The slab's free faces can set its gap. The melt's height is fixed by an assumed volume for each oxide, which the added thickness mostly repeats.", "note": "This is one small glass. Its step scatters from glass to glass by 0.6 to 1.2 V, depending on the layer, so only the mean of many is a prediction. A state's shares are as the DFT code divides it among the atoms, and another division would give other shares.", "zero_of_the_shifts": "The blank only adds HfO₂ to HfO₂, which should shift nothing, yet its vacuum step lies 0.26 ± 0.05 V from that of the stack with no layer, for an unknown cause. So the zero of these shifts is unsure by about that much, and those from the blank were mostly more negative than the measured ones.", "threshold_shift_of_all_cells_V": {"mean": -0.383, "standard_error": 0.068, "cells": 124, "mean_from_the_stack_with_no_layer": -0.123}, "r2SCAN": {"vacuum_step_hafnia_less_silica_eV": -1.948, "slab_gap_eV": 2.876, "highest_filled_state_shares": {"Si": 0.0, "O": 0.96, "Hf": 0.01, "Ta": 0.0, "V": 0.03}, "lowest_empty_state_shares": {"Si": 0.0, "O": 0.26, "Hf": 0.01, "Ta": 0.0, "V": 0.72}, "threshold_shift_V": 0.468, "largest_force_left_eV_per_angstrom": 0.111, "dopants": {"Ta": {"effective_coordination_number": 6.24, "oxygen_bond_angstrom": 2.007, "share_of_its_oxygens_on_Si": 0.0, "share_of_its_oxygens_on_Hf": 0.92}, "V": {"effective_coordination_number": 3.55, "oxygen_bond_angstrom": 1.703, "share_of_its_oxygens_on_Si": 0.1, "share_of_its_oxygens_on_Hf": 0.4}}, "Si_O_Si_bridges": 47, "oxygens_on_one_Si": 2, "O_O_bonds": 0}, "structure_from_the_learned_potentials": {"cell_angstrom": [10.5, 10.5, 30.0], "elements": "Si O Si O O O O O O Si O O Si O O O Si O O O Si O O O Si O O O O O Si O Si Si Si Si Si Si O O O O O Si Si O O O Si O O Si O Si Si O O Si O Si O O O O Si O O O O O Si O O Hf O O O O O O O O Hf Hf O Hf O O Hf O O O O O O O O O Hf Hf Hf Hf Hf Hf Hf O Hf O O O O O Hf Hf Hf Hf O O O Hf O O O Hf O O O Hf O O O O O Hf Hf O O O O Hf O Hf O O Ta Ta V O V O V O O O O O O O V O O O O O V O O O O O O V", "tags": "0010100110000100011111110000010100001110001101101101011001100100011011102112212211121121212121122212121112211112112122112222112222121221121212211111111111111111111111111111", "positions_angstrom": [[4.132, 8.754, 5.859], [2.688, 8.373, 5.158], [9.358, 9.443, 12.192], [7.721, 10.191, 6.221], [8.204, 8.313, 12.142], [3.812, 10.216, 6.467], [1.936, 1.716, 5.978], [3.798, 3.142, 9.987], [4.142, 9.078, 12.174], [5.612, 3.394, 6.571], [0.353, 2.418, 8.068], [10.269, 0.332, 6.574], [8.254, 7.881, 8.395], [9.295, 2.734, 10.275], [8.756, 3.938, 7.83], [3.432, 5.638, 8.278], [9.342, 2.672, 8.661], [1.66, 1.751, 10.496], [2.184, 7.204, 12.154], [6.262, 2.43, 10.467], [3.678, 7.613, 11.599], [5.638, 5.015, 10.212], [7.854, 2.252, 12.495], [1.208, 6.67, 9.837], [0.407, 1.832, 6.529], [3.043, 1.366, 8.247], [9.001, 9.326, 8.378], [4.945, 4.82, 6.148], [0.233, 7.231, 5.479], [0.229, 8.786, 11.567], [9.237, 6.753, 5.918], [3.553, 7.648, 9.953], [8.638, 3.799, 6.203], [2.546, 6.866, 8.903], [3.883, 5.871, 6.723], [1.753, 7.31, 6.005], [0.782, 7.243, 11.315], [6.283, 2.374, 12.086], [3.983, 0.512, 10.44], [9.83, 2.774, 5.702], [2.514, 5.866, 5.827], [5.71, 3.415, 8.176], [0.046, 1.91, 12.509], [1.618, 1.914, 12.113], [7.04, 8.724, 6.002], [5.661, 3.858, 12.537], [7.04, 0.706, 15.17], [8.46, 1.379, 8.183], [5.338, 3.526, 9.699], [8.999, 0.236, 11.279], [4.424, 7.41, 6.748], [8.396, 6.888, 11.4], [5.634, 8.903, 5.197], [5.831, 5.345, 11.792], [9.17, 1.814, 11.625], [9.16, 6.843, 7.54], [8.917, 5.226, 5.49], [3.103, 1.699, 9.778], [8.067, 7.215, 9.837], [3.354, 1.25, 6.679], [6.888, 8.104, 7.523], [9.934, 6.37, 11.651], [7.098, 3.296, 5.906], [4.581, 2.198, 6.167], [8.854, 0.055, 7.333], [2.677, 0.784, 12.688], [5.392, 1.047, 12.552], [1.863, 7.658, 7.624], [7.362, 5.818, 11.999], [4.778, 6.529, 12.103], [4.058, 0.186, 12.022], [8.114, 7.74, 5.255], [9.142, 1.575, 24.788], [6.843, 1.429, 19.408], [2.779, 5.016, 21.001], [6.333, 1.572, 24.838], [9.143, 5.077, 24.786], [8.081, 8.577, 21.239], [1.403, 3.324, 23.027], [3.898, 8.573, 24.789], [0.341, 6.888, 19.116], [0.402, 10.341, 19.138], [4.215, 6.779, 20.703], [10.437, 10.322, 24.415], [7.99, 5.121, 21.183], [4.356, 3.244, 20.738], [3.893, 1.58, 24.784], [5.361, 5.046, 21.024], [7.77, 1.574, 23.315], [8.071, 1.634, 21.021], [3.934, 6.823, 22.829], [4.545, 4.395, 16.659], [9.149, 8.575, 24.789], [9.341, 9.929, 13.758], [2.799, 8.617, 21.17], [3.89, 5.077, 24.79], [6.332, 5.073, 24.84], [3.928, 3.33, 22.829], [4.125, 9.98, 17.401], [5.187, 6.824, 24.415], [6.609, 8.486, 19.118], [2.522, 5.075, 23.313], [9.594, 3.379, 20.741], [9.372, 6.96, 20.723], [1.564, 8.627, 19.46], [6.653, 3.324, 23.026], [10.44, 6.824, 24.411], [0.038, 1.541, 20.944], [2.156, 3.213, 15.275], [7.974, 10.109, 19.221], [8.502, 3.872, 19.112], [9.179, 3.323, 22.832], [2.954, 3.36, 17.127], [1.579, 1.538, 19.577], [7.77, 5.074, 23.315], [4.256, 10.316, 20.796], [9.182, 10.322, 22.831], [1.083, 5.074, 24.836], [7.996, 6.892, 19.259], [9.393, 10.275, 20.67], [1.083, 1.573, 24.842], [6.339, 8.575, 24.841], [6.656, 10.323, 23.023], [5.182, 3.324, 24.413], [7.174, 5.108, 17.533], [7.819, 1.829, 17.692], [6.658, 6.825, 23.028], [5.19, 10.322, 24.413], [1.406, 10.324, 23.027], [3.933, 10.321, 22.832], [5.342, 8.541, 20.727], [9.183, 6.825, 22.829], [5.472, 10.472, 19.049], [2.525, 8.575, 23.315], [2.519, 1.574, 23.316], [2.816, 1.518, 21.214], [0.106, 8.606, 20.914], [1.409, 6.826, 23.021], [6.185, 5.982, 14.98], [10.433, 3.323, 24.415], [9.727, 3.456, 16.661], [7.775, 8.574, 23.316], [1.09, 8.572, 24.838], [5.98, 3.363, 19.346], [6.846, 5.135, 19.579], [1.462, 5.345, 19.494], [5.335, 1.167, 15.355], [2.992, 10.286, 19.222], [1.042, 0.074, 16.607], [3.508, 5.148, 14.109], [6.137, 4.846, 16.084], [1.516, 0.218, 15.124], [2.804, 6.891, 19.28], [0.046, 5.222, 20.958], [4.845, 1.463, 16.993], [1.89, 4.871, 17.733], [5.381, 1.521, 21.016], [2.071, 9.211, 17.237], [3.213, 3.61, 14.004], [7.147, 3.476, 15.687], [4.45, 10.252, 15.275], [2.273, 3.341, 12.52], [9.762, 0.011, 16.469], [0.749, 3.422, 19.482], [8.246, 3.425, 17.206], [7.93, 8.728, 15.812], [3.282, 2.849, 19.093], [5.58, 6.556, 19.161], [5.394, 8.564, 17.508], [4.635, 2.508, 14.532], [1.779, 1.509, 17.422], [8.482, 10.11, 15.304]]}, "structure_after_r2SCAN": {"cell_angstrom": [10.5, 10.5, 30.0], "elements": "Si O Si O O O O O O Si O O Si O O O Si O O O Si O O O Si O O O O O Si O Si Si Si Si Si Si O O O O O Si Si O O O Si O O Si O Si Si O O Si O Si O O O O Si O O O O O Si O O Hf O O O O O O O O Hf Hf O Hf O O Hf O O O O O O O O O Hf Hf Hf Hf Hf Hf Hf O Hf O O O O O Hf Hf Hf Hf O O O Hf O O O Hf O O O Hf O O O O O Hf Hf O O O O Hf O Hf O O Ta Ta V O V O V O O O O O O O V O O O O O V O O O O O O V", "tags": "0010100110000100011111110000010100001110001101101101011001100100011011102112212211121121212121122212121112211112112122112222112222121221121212211111111111111111111111111111", "positions_angstrom": [[4.132, 8.754, 5.859], [2.688, 8.373, 5.158], [9.459, 9.507, 12.209], [7.721, 10.191, 6.221], [8.286, 8.396, 12.178], [3.812, 10.216, 6.467], [1.936, 1.716, 5.978], [3.861, 3.165, 10.002], [4.196, 9.067, 12.156], [5.612, 3.394, 6.571], [0.353, 2.418, 8.068], [10.269, 0.332, 6.574], [8.254, 7.881, 8.395], [9.312, 2.767, 10.277], [8.756, 3.938, 7.83], [3.432, 5.638, 8.278], [9.342, 2.672, 8.661], [1.736, 1.903, 10.58], [2.213, 7.197, 12.164], [6.316, 2.42, 10.47], [3.703, 7.604, 11.596], [5.748, 5.005, 10.226], [7.893, 2.218, 12.506], [1.22, 6.67, 9.849], [0.407, 1.832, 6.529], [3.043, 1.366, 8.247], [9.001, 9.326, 8.378], [4.945, 4.82, 6.148], [0.233, 7.231, 5.479], [0.305, 8.813, 11.579], [9.237, 6.753, 5.918], [3.562, 7.642, 9.953], [8.638, 3.799, 6.203], [2.546, 6.866, 8.903], [3.883, 5.871, 6.723], [1.753, 7.31, 6.005], [0.812, 7.257, 11.324], [6.321, 2.361, 12.091], [3.967, 0.523, 10.44], [9.83, 2.774, 5.702], [2.514, 5.866, 5.827], [5.71, 3.415, 8.176], [0.1, 2.012, 12.53], [1.695, 1.944, 12.207], [7.04, 8.724, 6.002], [5.753, 3.858, 12.557], [7.324, 0.883, 15.464], [8.46, 1.379, 8.183], [5.404, 3.526, 9.708], [9.126, 0.28, 11.263], [4.424, 7.41, 6.748], [8.42, 6.959, 11.433], [5.634, 8.903, 5.197], [5.88, 5.343, 11.808], [9.234, 1.857, 11.635], [9.16, 6.843, 7.54], [8.917, 5.226, 5.49], [3.13, 1.741, 9.78], [8.08, 7.261, 9.866], [3.354, 1.25, 6.679], [6.888, 8.104, 7.523], [9.95, 6.415, 11.672], [7.098, 3.296, 5.906], [4.581, 2.198, 6.167], [8.854, 0.055, 7.333], [2.657, 0.69, 12.692], [5.375, 1.08, 12.548], [1.863, 7.658, 7.624], [7.372, 5.918, 12.064], [4.771, 6.484, 12.1], [4.071, 0.18, 12.016], [8.114, 7.74, 5.255], [9.206, 1.942, 25.328], [6.928, 1.798, 19.958], [2.848, 5.367, 21.52], [6.397, 1.94, 25.378], [9.207, 5.444, 25.325], [8.128, 8.922, 21.757], [1.467, 3.691, 23.566], [3.962, 8.94, 25.329], [0.417, 7.26, 19.657], [0.478, 10.688, 19.685], [4.288, 7.136, 21.255], [10.501, 10.689, 24.954], [8.064, 5.478, 21.727], [4.396, 3.591, 21.246], [3.957, 1.947, 25.324], [5.423, 5.383, 21.577], [7.834, 1.942, 23.855], [8.151, 2.013, 21.573], [3.998, 7.19, 23.369], [4.558, 4.618, 17.119], [9.213, 8.943, 25.328], [9.497, 10.072, 13.758], [2.854, 8.994, 21.703], [3.954, 5.444, 25.329], [6.396, 5.44, 25.379], [3.992, 3.698, 23.369], [4.335, 10.27, 17.919], [5.251, 7.191, 24.955], [6.753, 8.842, 19.782], [2.586, 5.442, 23.853], [9.671, 3.732, 21.275], [9.456, 7.311, 21.262], [1.64, 8.996, 19.996], [6.717, 3.691, 23.565], [10.504, 7.191, 24.95], [0.128, 1.908, 21.466], [2.353, 3.4, 15.676], [8.076, 10.491, 19.791], [8.555, 4.21, 19.658], [9.243, 3.69, 23.371], [2.874, 3.748, 17.594], [1.654, 1.889, 20.063], [7.834, 5.442, 23.854], [4.32, 10.693, 21.33], [9.246, 10.69, 23.371], [1.147, 5.442, 25.376], [8.096, 7.22, 19.793], [9.493, 10.653, 21.217], [1.147, 1.94, 25.382], [6.403, 8.943, 25.38], [6.72, 10.69, 23.563], [5.246, 3.692, 24.952], [7.165, 5.417, 18.084], [7.915, 2.172, 18.228], [6.722, 7.192, 23.568], [5.254, 10.69, 24.953], [1.47, 10.692, 23.566], [3.997, 10.688, 23.372], [5.396, 8.909, 21.316], [9.247, 7.193, 23.368], [5.564, 10.834, 19.625], [2.589, 8.942, 23.855], [2.583, 1.942, 23.855], [2.882, 1.901, 21.724], [0.176, 8.964, 21.464], [1.473, 7.193, 23.561], [6.175, 6.335, 15.572], [10.497, 3.69, 24.955], [9.771, 3.86, 17.197], [7.839, 8.942, 23.856], [1.154, 8.94, 25.378], [6.023, 3.712, 19.878], [6.904, 5.473, 20.134], [1.534, 5.714, 20.019], [5.601, 1.264, 15.78], [3.085, 10.643, 19.729], [1.274, 0.398, 16.952], [3.854, 5.045, 14.3], [6.149, 5.149, 16.614], [2.015, 0.613, 15.585], [2.887, 7.254, 19.816], [0.128, 5.584, 21.49], [5.151, 1.644, 17.404], [1.895, 5.288, 18.221], [5.451, 1.894, 21.568], [2.224, 9.582, 17.724], [3.384, 3.545, 14.326], [7.214, 3.822, 16.192], [4.759, 10.33, 15.808], [2.428, 3.242, 12.85], [10.048, 0.159, 16.556], [0.827, 3.788, 20.012], [8.284, 3.77, 17.724], [8.225, 8.865, 15.806], [3.354, 3.199, 19.542], [5.672, 6.93, 19.761], [5.63, 8.899, 18.1], [4.809, 2.437, 14.794], [1.781, 1.871, 17.905], [8.757, 10.271, 15.373]]}, "run_times": ["melt and quench of 2 cells with the learned potential PET-MAD, 64 runs (172 atoms): 4,335 to 5,712 s each on 4 vCPUs (AMD EPYC).", "r²SCAN relaxation, 128 runs (172 atoms): 114 to 1,247 s each on 16 vCPUs (AMD EPYC, Intel Xeon).", "HSE06 single point, 4 runs (172 atoms): 740 to 2,369 s each on 16 vCPUs (AMD EPYC, Intel Xeon)."]}